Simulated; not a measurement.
{"formula": "Sc5Mg4", "space_group": "P6_3/mcm", "property": "plasma frequency and Fermi velocity", "method": {"name": "r²SCAN", "program": "The DFT code and BoltzTraP2 26.3.1", "known_error": "In our tests on 28 metals, its plasma frequencies missed the measured ones by 13% in the median and were mostly too high, most of all in the magnets Fe and FeSn, at 1.7 and 2.6 times the measured."}, "notes": ["BoltzTraP2 interpolated the bands from 128 irreducible k-points. The sums over the Fermi surface are at 300 K, without spin–orbit coupling. The plasma frequency is Drude's, unscreened. All electrons are taken to have one mean free path λ, which isn't calculated. Correlations that make electrons heavier are left out."], "caution": "The crystal's structure or ground state is in some doubt; see the notes after the results.", "structure": {"cell": {"a": 8.887, "c": 6.275}, "sites": [["Sc", "4d", "1/3", "2/3", 0], ["Sc", "6g", 0.3439, 0, 0.25], ["Mg", "2b", 0, 0, 0], ["Mg", "6g", 0.6721, 0, 0.25]], "relaxed_in": "r²SCAN", "starting_structure": "a calculated one from the Alexandria database"}, "values": {"plasma_frequency_eV": 2.55, "rms_fermi_velocity_1e5_m_per_s": 2.52, "resistivity_times_mean_free_path_1e-16_ohm_m2": 20.1, "lowest_plasma_frequency_eV": 2.45, "highest_plasma_frequency_eV": 2.61, "resistivity_times_mean_free_path_along_best_axis_1e-16_ohm_m2": 18.8, "resistivity_times_mean_free_path_along_worst_axis_1e-16_ohm_m2": 23.1}, "ground_state": {"method": "r²SCAN", "program": "dft", "energy_above_hull_meV_per_atom": 73, "magnetic_order": "none"}, "notes_on_the_results": {"notes": ["The plasma frequency is 2.61 eV in the ab plane and 2.45 along c, with a root mean square of 2.55. On their own k-mesh, these sums have 0.94 states per eV and atom at the Fermi level.", "The resistivity times λ is 18.8 × 10⁻¹⁶ Ω m² in the ab plane and 23.1 along c, with a harmonic mean of 20.1.", "The remaining notes are on the crystal's structure and ground state.", "Another structure of this formula, one from Alexandria in space group I4/mmm, lies 26 meV per atom below the crystal."]}, "run_times": {"this_property": ["r²SCAN single point with band energies, 5 runs (18 atoms, 175 k-points): from 16 s (bands at 60 k-points) to 38 s (bands at 320 k-points) on 16 vCPUs (Intel Xeon), summing to 2.2 min.", "BoltzTraP2, band interpolation and Boltzmann transport, 3 runs (18 atoms): from 5 s (14 bands, 30 irreducible k-points) to 5 s (14 bands, 128 irreducible k-points) on 4 vCPUs, summing to 15 s.", "Together these used 36 vCPU-minutes."]}}